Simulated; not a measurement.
{"formula": "SrCa7Mn6Cr2O23", "space_group": "P1", "property": "electric field gradients and quadrupole couplings", "method": {"name": "r²SCAN+U (U = 1.7 eV on Mn and 1 eV on Cr)", "program": "dft", "known_error": "In our tests on 74 crystals, none a known magnet or with a U, 83 quadrupole couplings lay typically 10% from the measured ones, but small ones can be far off, and in four salts with nearly degenerate d orbitals Fe's Mössbauer splittings were mostly 1.6 to 3 times too large."}, "notes": ["The gradients are for atoms at rest. Vzz is the tensor's principal value of largest size. A coupling is the size of eQVzz/h, for the isotope's tabulated quadrupole moment Q (Stone, IAEA, INDC(NDS)-0833, 2021). A site's number counts its element's sites in the structure's order.", "The gradients are those of the magnetic state, whose order, uneven filling of the orbitals or slight distortion can give a site a gradient or an asymmetry that the structure's symmetry forbids. Where it makes a site's atoms differ, the largest is given. An NQR line leaves out the hyperfine field of that order, which would split it.", "The remaining notes are on the crystal's structure and ground state.", "In our tests on oxides, the gap in r²SCAN with a U missed measured ones by 0.5 eV on average, and was about as often too wide as too narrow.", "r²SCAN+U can choose the wrong magnetic order, or give one to a crystal that really has none."], "caution": "Some of these results are doubtful; see the notes after them.", "structure": {"cell": {"a": 7.474, "b": 7.551, "c": 7.553, "alpha": 89.95, "beta": 89.77, "gamma": 89.73}, "sites": [["Sr", "1a", -0.0042, 0.0003, 0.0024], ["Ca", "1a", 0.0182, 0.5171, 0.9897], ["Ca", "1a", 0.4489, 0.4862, 0.4954], ["Ca", "1a", 0.4743, 0.9628, 0.4963], ["Ca", "1a", 0.4858, 0.9941, 0.9985], ["Ca", "1a", 0.507, 0.505, 0.9965], ["Ca", "1a", 0.9859, 0.4777, 0.5027], ["Ca", "1a", 0.9873, 0.9737, 0.5042], ["Mn", "1a", 0.2416, 0.737, 0.2476], ["Mn", "1a", 0.243, 0.2383, 0.7514], ["Mn", "1a", 0.2431, 0.7395, 0.7471], ["Mn", "1a", 0.7375, 0.2437, 0.7411], ["Mn", "1a", 0.7408, 0.7369, 0.745], ["Mn", "1a", 0.7426, 0.733, 0.2423], ["Cr", "1a", 0.2389, 0.2388, 0.2505], ["Cr", "1a", 0.7302, 0.2489, 0.2718], ["O", "1a", 0.1958, 0.2647, -0.0057], ["O", "1a", 0.2068, 0.4948, 0.2811], ["O", "1a", 0.2107, 0.4899, 0.7162], ["O", "1a", 0.2186, 0.7716, 0.4988], ["O", "1a", 0.273, 0.7086, 0.9957], ["O", "1a", 0.2753, 0.9867, 0.7754], ["O", "1a", 0.2737, 0.9818, 0.2234], ["O", "1a", 0.2894, 0.2139, 0.508], ["O", "1a", 0.4929, 0.2776, 0.2075], ["O", "1a", 0.4929, 0.7048, 0.7092], ["O", "1a", 0.494, 0.2668, 0.8038], ["O", "1a", 0.4932, 0.7044, 0.2787], ["O", "1a", 0.7031, 0.7642, 0.9888], ["O", "1a", 0.6991, 0.305, 0.4874], ["O", "1a", 0.7094, 0.9925, 0.7182], ["O", "1a", 0.7106, 0.0203, 0.228], ["O", "1a", 0.7788, 0.4905, 0.7803], ["O", "1a", 0.777, 0.45, 0.163], ["O", "1a", 0.7804, 0.7207, 0.4935], ["O", "1a", 0.9905, 0.2085, 0.7134], ["O", "1a", 0.9936, 0.7689, 0.7747], ["O", "1a", 0.9929, 0.7614, 0.2167], ["O", "1a", 0.9807, 0.2081, 0.2991]], "relaxed_in": "r²SCAN+U (U = 1.7 eV on Mn and 1 eV on Cr)", "starting_structure": "a calculated one from the Alexandria database"}, "values": {"sites": {"Sr": {"Vzz_1e21_V_per_m2": 10.4, "asymmetry": 0.38, "isotope": "87Sr", "quadrupole_coupling_size_MHz": 76.9, "highest_NQR_line_MHz": 12.7}, "Ca1": {"Vzz_1e21_V_per_m2": -2.17, "asymmetry": 0.62, "isotope": "43Ca", "quadrupole_coupling_size_MHz": 2.14, "highest_NQR_line_MHz": 0.44}, "Ca2": {"Vzz_1e21_V_per_m2": -1.67, "asymmetry": 0.32, "isotope": "43Ca", "quadrupole_coupling_size_MHz": 1.65, "highest_NQR_line_MHz": 0.349}, "Ca3": {"Vzz_1e21_V_per_m2": 2.06, "asymmetry": 0.79, "isotope": "43Ca", "quadrupole_coupling_size_MHz": 2.04, "highest_NQR_line_MHz": 0.407}, "Ca4": {"Vzz_1e21_V_per_m2": 2.98, "asymmetry": 0.71, "isotope": "43Ca", "quadrupole_coupling_size_MHz": 2.94, "highest_NQR_line_MHz": 0.596}, "Ca5": {"Vzz_1e21_V_per_m2": -2.6, "asymmetry": 0.45, "isotope": "43Ca", "quadrupole_coupling_size_MHz": 2.57, "highest_NQR_line_MHz": 0.539}, "Ca6": {"Vzz_1e21_V_per_m2": -1.92, "asymmetry": 0.64, "isotope": "43Ca", "quadrupole_coupling_size_MHz": 1.9, "highest_NQR_line_MHz": 0.389}, "Ca7": {"Vzz_1e21_V_per_m2": -3.44, "asymmetry": 0.73, "isotope": "43Ca", "quadrupole_coupling_size_MHz": 3.4, "highest_NQR_line_MHz": 0.686}, "Mn1": {"Vzz_1e21_V_per_m2": -4.35, "asymmetry": 0.86, "Vzz_axis": "towards a neighbouring O", "isotope": "55Mn", "quadrupole_coupling_size_MHz": 34.7, "highest_NQR_line_MHz": 9.4}, "Mn2": {"Vzz_1e21_V_per_m2": -5.01, "asymmetry": 0.21, "Vzz_axis": "towards a neighbouring O", "isotope": "55Mn", "quadrupole_coupling_size_MHz": 40.0, "highest_NQR_line_MHz": 11.9}, "Mn3": {"Vzz_1e21_V_per_m2": -0.52, "asymmetry": 0.28, "Vzz_axis": "towards a neighbouring O", "isotope": "55Mn", "quadrupole_coupling_size_MHz": 4.13, "highest_NQR_line_MHz": 1.22}, "Mn4": {"Vzz_1e21_V_per_m2": 1.25, "asymmetry": 0.75, "Vzz_axis": "at 88° to its shortest bond (to O)", "isotope": "55Mn", "quadrupole_coupling_size_MHz": 9.96, "highest_NQR_line_MHz": 2.74}, "Mn5": {"Vzz_1e21_V_per_m2": -1.77, "asymmetry": 0.3, "Vzz_axis": "towards a neighbouring O", "isotope": "55Mn", "quadrupole_coupling_size_MHz": 14.1, "highest_NQR_line_MHz": 4.16}, "Mn6": {"Vzz_1e21_V_per_m2": 0.92, "asymmetry": 0.79, "Vzz_axis": "at 73° to its shortest bond (to O)", "isotope": "55Mn", "quadrupole_coupling_size_MHz": 7.32, "highest_NQR_line_MHz": 2.01}, "Cr1": {"Vzz_1e21_V_per_m2": 1.06, "asymmetry": 0.51, "isotope": "53Cr", "quadrupole_coupling_size_MHz": 3.85, "highest_NQR_line_MHz": 2.01}, "Cr2": {"Vzz_1e21_V_per_m2": 10.5, "asymmetry": 0.12, "isotope": "53Cr", "quadrupole_coupling_size_MHz": 38.1, "highest_NQR_line_MHz": 19.1}, "O1": {"Vzz_1e21_V_per_m2": 8.64, "asymmetry": 0.1, "isotope": "17O", "quadrupole_coupling_size_MHz": 5.35, "highest_NQR_line_MHz": 1.6}, "O2": {"Vzz_1e21_V_per_m2": 8.66, "asymmetry": 0.17, "isotope": "17O", "quadrupole_coupling_size_MHz": 5.36, "highest_NQR_line_MHz": 1.6}, "O3": {"Vzz_1e21_V_per_m2": 11.2, "asymmetry": 0.07, "isotope": "17O", "quadrupole_coupling_size_MHz": 6.94, "highest_NQR_line_MHz": 2.08}, "O4": {"Vzz_1e21_V_per_m2": 11.4, "asymmetry": 0.06, "isotope": "17O", "quadrupole_coupling_size_MHz": 7.06, "highest_NQR_line_MHz": 2.12}, "O5": {"Vzz_1e21_V_per_m2": 11.3, "asymmetry": 0.03, "isotope": "17O", "quadrupole_coupling_size_MHz": 7.01, "highest_NQR_line_MHz": 2.1}, "O6": {"Vzz_1e21_V_per_m2": 11.5, "asymmetry": 0.05, "isotope": "17O", "quadrupole_coupling_size_MHz": 7.1, "highest_NQR_line_MHz": 2.13}, "O7": {"Vzz_1e21_V_per_m2": 8.42, "asymmetry": 0.07, "isotope": "17O", "quadrupole_coupling_size_MHz": 5.21, "highest_NQR_line_MHz": 1.56}, "O8": {"Vzz_1e21_V_per_m2": 8.5, "asymmetry": 0.07, "isotope": "17O", "quadrupole_coupling_size_MHz": 5.26, "highest_NQR_line_MHz": 1.58}, "O9": {"Vzz_1e21_V_per_m2": -5.67, "asymmetry": 0.87, "isotope": "17O", "quadrupole_coupling_size_MHz": 3.51, "highest_NQR_line_MHz": 0.948}, "O10": {"Vzz_1e21_V_per_m2": 10.9, "asymmetry": 0.04, "isotope": "17O", "quadrupole_coupling_size_MHz": 6.78, "highest_NQR_line_MHz": 2.03}, "O11": {"Vzz_1e21_V_per_m2": 9.56, "asymmetry": 0.31, "isotope": "17O", "quadrupole_coupling_size_MHz": 5.92, "highest_NQR_line_MHz": 1.74}, "O12": {"Vzz_1e21_V_per_m2": 9.53, "asymmetry": 0.11, "isotope": "17O", "quadrupole_coupling_size_MHz": 5.9, "highest_NQR_line_MHz": 1.77}, "O13": {"Vzz_1e21_V_per_m2": 10.1, "asymmetry": 0.1, "isotope": "17O", "quadrupole_coupling_size_MHz": 6.28, "highest_NQR_line_MHz": 1.88}, "O14": {"Vzz_1e21_V_per_m2": 6.34, "asymmetry": 0.71, "isotope": "17O", "quadrupole_coupling_size_MHz": 3.92, "highest_NQR_line_MHz": 1.09}, "O15": {"Vzz_1e21_V_per_m2": 9.57, "asymmetry": 0.37, "isotope": "17O", "quadrupole_coupling_size_MHz": 5.92, "highest_NQR_line_MHz": 1.73}, "O16": {"Vzz_1e21_V_per_m2": 7.19, "asymmetry": 0.97, "isotope": "17O", "quadrupole_coupling_size_MHz": 4.45, "highest_NQR_line_MHz": 1.18}, "O17": {"Vzz_1e21_V_per_m2": 10.3, "asymmetry": 0.09, "isotope": "17O", "quadrupole_coupling_size_MHz": 6.41, "highest_NQR_line_MHz": 1.92}, "O18": {"Vzz_1e21_V_per_m2": -7.53, "asymmetry": 1.0, "isotope": "17O", "quadrupole_coupling_size_MHz": 4.66, "highest_NQR_line_MHz": 1.23}, "O19": {"Vzz_1e21_V_per_m2": 9.6, "asymmetry": 0.26, "isotope": "17O", "quadrupole_coupling_size_MHz": 5.94, "highest_NQR_line_MHz": 1.76}, "O20": {"Vzz_1e21_V_per_m2": 9.87, "asymmetry": 0.21, "isotope": "17O", "quadrupole_coupling_size_MHz": 6.11, "highest_NQR_line_MHz": 1.82}, "O21": {"Vzz_1e21_V_per_m2": 11.3, "asymmetry": 0.05, "isotope": "17O", "quadrupole_coupling_size_MHz": 7.01, "highest_NQR_line_MHz": 2.1}, "O22": {"Vzz_1e21_V_per_m2": 10.0, "asymmetry": 0.18, "isotope": "17O", "quadrupole_coupling_size_MHz": 6.19, "highest_NQR_line_MHz": 1.85}, "O23": {"Vzz_1e21_V_per_m2": -5.85, "asymmetry": 0.98, "isotope": "17O", "quadrupole_coupling_size_MHz": 3.62, "highest_NQR_line_MHz": 0.961}}}, "ground_state": {"method": "r²SCAN+U", "program": "dft", "energy_above_hull_meV_per_atom": 55, "magnetic_order": "ferrimagnetic", "kind_of_order_is_decided_in_this_method": false}, "notes_on_the_results": {"notes": ["By Löwdin's projections, Mn1's d orbitals hold 4.99 electrons, and dxy + dx²−y² − (dxz + dyz)/2 − dz² is −0.06, with z along the axis of Vzz; Mn2's d orbitals hold 4.98 electrons, and dxy + dx²−y² − (dxz + dyz)/2 − dz² is −0.07, with z along the axis of Vzz; Mn5's d orbitals hold 4.98 electrons, and dxy + dx²−y² − (dxz + dyz)/2 − dz² is −0.03, with z along the axis of Vzz. These counts move charge from anions to cations, so they compare only between sites with like neighbours, and to about 0.03 electron. A positive imbalance makes Vzz more positive, but uneven p orbitals, which aren't counted, often outweigh it.", "Where the asymmetry is near 1, Vzz's sign and axis say little.", "The remaining notes are on the crystal's structure and ground state.", "The magnetic order is undecided, since the lowest states are too close to rank with confidence.", "The electrons with a U may settle in several states, and this is the lowest that a search found in this cell."]}, "run_times": {"this_property": ["r²SCAN+U single point with electric field gradients (39 atoms, 224 k-points, spin-polarised): 14 min on 16 vCPUs (Intel Xeon).", "r²SCAN+U single point (39 atoms, 224 k-points, spin-polarised): 25 min on 16 vCPUs (Intel Xeon).", "Together these used 11 vCPU-hours."]}}